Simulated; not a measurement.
{"formula": "NaCaB5O6(OH)6·5H2O", "space_group": "P-1", "property": "the elastic constants, and the bulk, shear and Young's moduli", "method": {"name": "small strains, starting from the crystal as relaxed in r²SCAN+D4", "program": "our DFT code", "run_in": "r²SCAN+D4", "as_run": ["Our DFT code strained the relaxed crystal, in r²SCAN+D4."], "in_general": "The cell is strained slightly along each independent direction, its atoms are relaxed, and the elastic constants are read from the stresses, in the ground state's own method and magnetic order. The moduli are Hill's means for a dense polycrystal at 0 K. They say how a perfect crystal gives at first, and nothing of when it yields or breaks. Our DFT code, VASP or ABINIT gives the forces and stresses, and our own scripts fit the constants to them. Outside our DFT code they also relax the atoms, and they correct VASP's stress for its cutoff."}, "notes": ["Our DFT code strained the relaxed crystal, in r²SCAN+D4."], "structure": {"cell": {"a": 6.579, "b": 8.694, "c": 12.698, "alpha": 105.32, "beta": 90.4, "gamma": 108.64}, "sites": [["Na", "2i", 0.2468, 0.4747, 0.0005], ["Ca", "2i", 0.3021, 0.1426, 0.5268], ["H", "2i", 0.0297, 0.7867, 0.5533], ["H", "2i", 0.0926, 0.5827, 0.8421], ["H", "2i", 0.0667, 0.0829, 0.7095], ["H", "2i", 0.0969, 0.0991, 0.919], ["H", "2i", 0.1254, 0.1457, 0.1092], ["H", "2i", 0.1159, 0.3998, 0.3248], ["H", "2i", 0.1305, 0.8218, 0.8167], ["H", "2i", 0.1851, 0.4339, 0.6318], ["H", "2i", 0.2968, 0.0742, 0.7305], ["H", "2i", 0.3357, 0.1875, 0.9722], ["H", "2i", 0.2891, 0.5782, 0.4809], ["H", "2i", 0.3234, 0.8029, 0.0905], ["H", "2i", 0.3283, 0.7975, 0.9639], ["H", "2i", 0.4312, 0.535, 0.6439], ["H", "2i", 0.3945, 0.3608, 0.8024], ["H", "2i", 0.493, 0.4454, 0.1797], ["B", "2i", 0.1017, 0.6494, 0.2274], ["B", "2i", 0.2197, 0.7635, 0.4275], ["B", "2i", 0.212, 0.1896, 0.2754], ["B", "2i", 0.333, 0.9487, 0.2993], ["B", "2i", 0.4263, 0.8235, 0.7702], ["O", "2i", 0.0032, 0.483, 0.8634], ["O", "2i", 0.0615, 0.112, 0.1727], ["O", "2i", 0.0735, 0.8408, 0.4946], ["O", "2i", 0.092, 0.6254, 0.3298], ["O", "2i", 0.1487, 0.3171, 0.3536], ["O", "2i", 0.1874, 0.1888, 0.981], ["O", "2i", 0.2098, 0.7993, 0.2088], ["O", "2i", 0.2102, 0.0639, 0.3315], ["O", "2i", 0.2205, 0.1467, 0.7126], ["O", "2i", 0.2396, 0.7615, 0.8167], ["O", "2i", 0.3209, 0.4313, 0.6022], ["O", "2i", 0.3369, 0.6993, 0.4934], ["O", "2i", 0.381, 0.8971, 0.3938], ["O", "2i", 0.3925, 0.772, 0.0233], ["O", "2i", 0.4323, 0.2644, 0.2418], ["O", "2i", 0.4642, 0.9694, 0.7423], ["O", "2i", 0.4839, 0.4645, 0.8559]], "relaxed_in": "r²SCAN+D4", "starting_structure": "a measured one from the Crystallography Open Database"}, "values": {"bulk_modulus_in_GPa": 42, "shear_modulus_in_GPa": 19, "Young's_modulus_in_GPa": 51}, "notes_on_the_results": {"notes": ["Elastic constants in GPa (atoms relaxed under strains of about 1%, x along a and y in the plane of a and b): C₁₁ = 86.4, C₁₂ = 20.9, C₁₃ = 22.6, C₂₂ = 90.5, C₂₃ = 26.8, C₃₃ = 68.9, C₄₄ = 19.0, C₅₅ = 14.6, C₆₆ = 13.6, C₁₄ = 1.2, C₁₅ = 0.5, C₁₆ = 2.9, C₂₄ = −5.9, C₂₅ = 1.2, C₂₆ = 5.3, C₃₄ = −0.7, C₃₅ = 0.3, C₃₆ = 3.9, C₄₅ = 4.0, C₄₆ = 1.6, C₅₆ = −0.4.", "A polycrystal, by Hill's mean: bulk modulus 42.0 GPa, shear modulus 19.5 GPa, Young's modulus 50.6 GPa, Poisson's ratio 0.30.", "A scan of these strained cells with the program dftd4 found no sharp step in D4."]}, "run_times": {"this_calculation": ["Our DFT code, r²SCAN+D4 relaxation in a fixed cell for the elastic constants, 13 runs (80 atoms, 30 k-points): from 41 s (3 steps) to 1.9 min (7 steps) on 16 vCPUs, summing to 17 min.", "dftd4, D4 dispersion coefficients under strain (80 atoms): 6 s on 4 vCPUs (Intel Xeon).", "Together these used 4.4 vCPU-hours."]}}